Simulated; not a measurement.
{"material": "amorphous Ge₂₅Se₇₅", "family": "infrared chalcogenide glasses", "design": {"base": "Se", "second": "Ge", "second_percent": 25, "third": null, "third_percent": 0, "fourth": null, "fourth_percent": 0}, "nominal_atomic_percent": {"Ge": 25.0, "Se": 75.0}, "method": "A learned potential (a NEP) cooled 6 melts of about 100 atoms (starting temperature 1200 K) at 0.7 K/ps, under 0.3 GPa, and another, PET-MAD, annealed them. r²SCAN+rVV10 then relaxed each glass's atoms and volume at 0 K. The melts were cooled under a load, which was chosen to bring six trial glasses near their measured densities. So fast a quench leaves more disorder than a real glass has, and the composition may really crystallise or unmix. VASP then calculated the cells in r²SCAN+rVV10 at one k-point, without spin. A cell counts as relaxed if no force is over 0.15 eV/Å. A learned potential proposes how the ions follow a strain or a field, and directions in which it slides are pinned. That can leave one cell's modulus a fifth too high. The moduli are Voigt's averages, an upper bound. Neighbours are counted within 0.4 Å of the sum of their covalent radii but not across four-membered rings, and their means are over the atoms. The mean bond length averages each kind of bond's median. The formation energy is from the elements' crystals and molecules, whose runs had their own cutoff and k-meshes, with no correction. The electrons' responses are plain r²SCAN's. The spectrum is of independent electrons on a finer mesh, with the empty bands raised by HSE06's shift. Tauc's line is fitted where α is 100,000 to 400,000 per cm. The index is at 1550 nm, from that spectrum alone. The index leaves out the defects' absorption, below the Tauc gap or under 0.25 eV in r²SCAN. A nearly gapless cell's index can be a fifth from the others'.", "check_against_measurements": {"summary": "Against measurements on chalcogenide films and glasses, this method's mean error, and its root-mean-square error in a change, were: density 3% low and 4% (32 cases, and 1 with no value); Young's modulus 14% low and 20% (32 cases); index 7% high and 11% (18 cases); dielectric constant κ 4% high and 24% (8 cases, and 2 with no value); Tauc gap 22% low and 29% (27 cases). Over amorphous materials of all sorts, they were 1% high and 2% for 50 bond lengths, and 1% high and 13% for 53 coordination numbers. Between like materials the Tauc gap did no better than predicting no change. There were too few cases to judge dielectric constant κ. No formation energy or thermal conductivity was compared.", "properties": {"density": {"bar": "met", "least_change_taken_as_resolved": "10%"}, "Young's modulus": {"bar": "missed, with an error in a change of 20%, against a bar of 13% and 44% for predicting no change", "least_change_taken_as_resolved": "22%"}, "refractive index": {"bar": "missed, with an error in a change of 11%, against a bar of 3.5% and 22% for predicting no change", "least_change_taken_as_resolved": "13%"}, "mean bond length": {"bar": "missed, with an error in a change of 2.7% among films, against a bar of 2% and 22% for predicting no change", "least_change_taken_as_resolved": "4%"}, "mean coordination number": {"bar": "missed, with an error in a change of 13% (15% among films), against a bar of 10% and 69% for predicting no change", "least_change_taken_as_resolved": "17%"}}, "failed": {"Tauc gap, between like materials": "an error in a change of 29%, against a bar of 9% and 24% for predicting no change"}}, "remarks": ["Tauc's line is fitted to the cells' mean r²SCAN spectrum of independent electrons, raised by that much, where α is 100,000 to 400,000 cm⁻¹."], "density_g_per_cm3": {"mean": 4.18, "standard_error": 0.021, "cells": 6}, "youngs_modulus_gpa": {"mean": 14.735, "standard_error": 0.422, "cells": 6}, "refractive_index": {"mean": 2.491, "standard_error": 0.016, "cells": 4}, "static_dielectric_constant": {"mean": 8.148, "standard_error": 0.143, "cells": 4}, "tauc_gap_ev": {"mean": 1.698, "standard_error": 0.021, "cells": 4}, "mean_coordination": {"mean": 2.5, "standard_error": 0.0, "cells": 6}, "mean_bond_length_angstrom": {"mean": 2.375, "standard_error": 0.001, "cells": 6}, "formation_energy_ev_per_atom": {"mean": -0.138, "standard_error": 0.002, "cells": 6}, "reuss_lower_bound_on_youngs_modulus_gpa": 11.009, "neighbours": {"Ge": {"Se": {"number": 3.993, "median_distance_angstrom": 2.381}}, "Se": {"Ge": {"number": 1.331, "median_distance_angstrom": 2.381}, "Se": {"number": 0.671, "median_distance_angstrom": 2.353}}}, "spectrum": {"note": "Near and below the gap it includes the defect states that so fast a quench leaves.", "photon_energy_ev": [0.7, 1.2, 1.7, 2.2, 2.7, 3.2, 3.7, 4.2, 4.7], "epsilon_2": [0.0, 0.01, 0.139, 1.143, 3.29, 5.286, 5.998, 5.602, 5.617]}, "notes_on_the_results": {"remarks": ["HSE06's highest filled and lowest empty levels at Γ, which may be a defect's, lie 1.33, 1.21, 1.64, 1.93 eV apart in the cells. It puts the six levels on each side of the gap 0.60 eV further apart, on average, than r²SCAN does.", "The cells' own indices are 2.505, 2.528, 2.471, 2.457, and those cells' mean density is 4.187 g/cm³."]}, "run_times": ["melt and quench on a learned NEP in LAMMPS, and an anneal on PET-MAD-S 1.6, 6 runs (100 atoms): 773 to 812 s each on 4 vCPUs (AMD EPYC).", "r²SCAN+rVV10 relaxation in VASP, 6 runs (100 atoms): 304 to 6,963 s each on 16 vCPUs (AMD EPYC).", "r²SCAN response to a field in VASP, 4 runs (100 atoms): 1,113 to 3,417 s each on 16 vCPUs (AMD EPYC, Intel Xeon).", "r²SCAN+rVV10 force constants in VASP, 4 runs (100 atoms): 446 to 723 s each on 16 vCPUs (AMD EPYC, Intel Xeon).", "r²SCAN+rVV10 elastic constants in VASP, 6 runs (100 atoms): 644 to 1,140 s each on 16 vCPUs (AMD EPYC, Intel Xeon).", "HSE06 levels in VASP, 4 runs (100 atoms): 170 to 232 s each on 16 vCPUs (AMD EPYC).", "r²SCAN optical spectrum in VASP, 4 runs (100 atoms): 441 to 641 s each on 16 vCPUs (AMD EPYC)."]}